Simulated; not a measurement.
{"formula": "Ba2ThPuO6", "space_group": "C2/m", "property": "electric field gradients and quadrupole couplings", "method": {"name": "r²SCAN+U (U = 1 eV on Pu)", "program": "dft", "known_error": "In our tests on 74 crystals, none a known magnet or with a U, 83 quadrupole couplings lay typically 10% from the measured ones, but small ones can be far off, and in four salts with nearly degenerate d orbitals Fe's Mössbauer splittings were mostly 1.6 to 3 times too large."}, "notes": ["The gradients are for atoms at rest. Vzz is the tensor's principal value of largest size. A coupling is the size of eQVzz/h, for the isotope's tabulated quadrupole moment Q (Stone, IAEA, INDC(NDS)-0833, 2021). A site's number counts its element's sites in the structure's order.", "Spin–orbit coupling is left out, which can move the gradients at and beside Th and Pu. In our tests it moved some heavy elements' by next to nothing, and Bi's in Bi₂Se₃ by over half.", "We haven't compared a gradient at Th with measurement, so the known error doesn't cover it.", "The gradients are those of the magnetic state, whose order, uneven filling of the orbitals or slight distortion can give a site a gradient or an asymmetry that the structure's symmetry forbids. Where it makes a site's atoms differ, the largest is given. An NQR line leaves out the hyperfine field of that order, which would split it.", "The remaining notes are on the crystal's structure and ground state.", "r²SCAN+U can choose the wrong magnetic order, or give one to a crystal that really has none."], "caution": "The crystal's structure or ground state is in some doubt; see the notes after the results.", "values": {"sites": {"Ba": {"Vzz_1e21_V_per_m2": -8.75, "asymmetry": 0.71, "isotope": "137Ba", "quadrupole_coupling_size_MHz": 49.9, "highest_NQR_line_MHz": 27.0}, "Th": {"Vzz_1e21_V_per_m2": -13.2, "asymmetry": 0.26, "isotope": "229Th", "quadrupole_coupling_size_MHz": 994, "highest_NQR_line_MHz": 294}, "Pu": {"Vzz_1e21_V_per_m2": null}, "O1": {"Vzz_1e21_V_per_m2": -1.7, "asymmetry": 0.5, "Vzz_axis": "at 43° to its shortest bond (to Pu)", "isotope": "17O", "quadrupole_coupling_size_MHz": 1.05, "highest_NQR_line_MHz": 0.303}, "O2": {"Vzz_1e21_V_per_m2": -1.27, "asymmetry": 0.55, "Vzz_axis": "towards a neighbouring Th", "isotope": "17O", "quadrupole_coupling_size_MHz": 0.788, "highest_NQR_line_MHz": 0.225}}}, "structure": {"cell": {"a": 10.892, "b": 6.269, "c": 6.329, "beta": 125.43}, "sites": [["Ba", "4i", 0.251, 0, 0.7641], ["Th", "2a", 0, 0, 0], ["Pu", "2d", 0, 0.5, 0.5], ["O", "4i", 0.2539, 0, 0.3427], ["O", "8j", 0.0524, 0.2547, 0.7993]], "relaxed_in": "r²SCAN+U (U = 1 eV on Pu)", "starting_structure": "a calculated one from the Alexandria database"}, "ground_state": {"method": "r²SCAN+U", "program": "dft", "energy_above_hull_meV_per_atom": 10, "magnetic_order": "ferromagnetic", "kind_of_order_is_decided_in_this_method": false}, "notes_on_the_results": {"notes": ["In 10²¹ V/m², Vzz comes out as −34.2 (asymmetry 0.25) at Pu. That isn't given as a value, since the f shell may be partly filled, and this calculation can't be relied on for which of its orbitals are filled.", "By Löwdin's projections, O1's p orbital along the axis of Vzz holds 1.63 electrons, and the two across it 1.64 each on average; O2's p orbital along the axis of Vzz holds 1.61 electrons, and the two across it 1.64 each on average. These counts move charge from anions to cations, so they compare only between sites with like neighbours, and to about 0.03 electron. In our tests an imbalance of under 0.2 electron followed the gradient poorly.", "The remaining notes are on the crystal's structure and ground state.", "The crystal's relaxation moved far from the starting structure.", "The crystal's relaxation began in space group I4/m with 10 atoms in the primitive cell, and didn't keep that symmetry.", "The ground state's moments on plutonium are the spins alone, without the orbital moments that spin–orbit coupling brings. The real moments on plutonium, and their order, may be quite different, or they may vanish.", "The magnetic order is undecided, since the lowest states are too close to rank with confidence.", "The gap depends on the order: in r²SCAN+U and on the same k-points, another state, with opposed spins and no net moment, has a gap that is 0.15 eV wider.", "The electrons with a U may settle in several states, and this is the lowest that a search found in this cell. An order of f orbitals can distort a crystal far more here than it really does."]}, "run_times": {"this_property": ["r²SCAN+U single point with electric field gradients (10 atoms, 6×6×6 k-mesh, spin-polarised): 48 s on 16 vCPUs (Intel Xeon).", "r²SCAN+U single point (10 atoms, 6×6×6 k-mesh, spin-polarised): 18 s on 16 vCPUs (AMD EPYC).", "Together these used 18 vCPU-minutes."]}}